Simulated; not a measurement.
{"formula": "Sc5In", "space_group": "Cm", "property": "plasma frequency and Fermi velocity", "method": {"name": "r²SCAN", "program": "The DFT code and BoltzTraP2 26.3.1", "known_error": "In our tests on 28 metals, its plasma frequencies missed the measured ones by 13% in the median and were mostly too high, most of all in the magnets Fe and FeSn, at 1.7 and 2.6 times the measured."}, "notes": ["BoltzTraP2 interpolated the bands from 1428 irreducible k-points. The sums over the Fermi surface are at 300 K, without spin–orbit coupling. The plasma frequency is Drude's, unscreened. All electrons are taken to have one mean free path λ, which isn't calculated. Correlations that make electrons heavier are left out.", "These are the figures of the magnetic order that is given, and can change much with that order.", "The remaining notes are on the crystal's structure and ground state.", "r²SCAN can give a metal moments that are too large, or that the real one lacks, and can choose the wrong order."], "caution": "The crystal's structure or ground state is in some doubt; see the notes after the results.", "values": {"plasma_frequency_eV": 1.43, "rms_fermi_velocity_1e5_m_per_s": 1.73, "resistivity_times_mean_free_path_1e-16_ohm_m2": 45.7, "lowest_plasma_frequency_eV": 0.85, "highest_plasma_frequency_eV": 2.13, "resistivity_times_mean_free_path_along_best_axis_1e-16_ohm_m2": 22.5, "resistivity_times_mean_free_path_along_worst_axis_1e-16_ohm_m2": 105}, "structure": {"cell": {"a": 11.817, "b": 3.284, "c": 7.677, "beta": 104.51}, "sites": [["Sc", "2a", 0, 0, 0], ["Sc", "2a", 0.0374, 0, 0.6124], ["Sc", "2a", 0.3172, 0, 0.6723], ["Sc", "2a", 0.3689, 0, 0.272], ["Sc", "2a", 0.6464, 0, 0.3375], ["In", "2a", 0.7153, 0, 0.9494]], "relaxed_in": "r²SCAN", "starting_structure": "a calculated one from the Alexandria database"}, "ground_state": {"method": "r²SCAN", "program": "dft", "energy_above_hull_meV_per_atom": 74, "magnetic_order": "antiferromagnetic"}, "notes_on_the_results": {"notes": ["The plasma frequency is 2.13 eV along b, 0.94 at 10° from the normal to the bc plane and 0.85 at 10° from c, with a root mean square of 1.43. On their own k-mesh, these sums have 0.63 states per eV and atom at the Fermi level.", "The resistivity times λ is 22.5 × 10⁻¹⁶ Ω m² along b, 86.5 at 16° from the normal to the bc plane and 105 at 16° from c, with a harmonic mean of 45.7.", "The remaining notes are on the crystal's structure and ground state.", "Another structure of this formula, one from Alexandria in space group Cmmm, lies 25 meV per atom below the crystal."]}, "run_times": {"this_property": ["r²SCAN single point with band energies, 8 runs (12 atoms, 384 k-points, spin-polarised): from 93 s (bands at 78 k-points) to 4.7 min (bands at 714 k-points) on 16 vCPUs (Intel Xeon), summing to 25 min.", "BoltzTraP2, band interpolation and Boltzmann transport, 4 runs (12 atoms): from 4 s (20 bands, 78 irreducible k-points) to 11 s (22 bands, 1,428 irreducible k-points) on 4 vCPUs (Intel Xeon), summing to 24 s.", "Together these used 6.6 vCPU-hours."]}}